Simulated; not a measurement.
{"material": "amorphous SiO₂/largely crystalline HfO₂ with an oxide layer of 75% B and 25% P", "family": "dipole layers between amorphous silica and largely crystalline hafnia", "design": {"dopant": "P", "codopant": "B", "share": 75}, "added_cations_1e14_per_cm2": {"B": 5.44, "P": 1.81}, "method": "Learned potentials made this structure. NEP89 quenched the two films, and PET-MAD relaxed them, and then, with every mass set to 25 u, melted the middle of the stack at 5000 K, held it at 3200 K for 4.5 ps, cooled it to 1400 K in 9 ps and then to 100 K, and relaxed it. r²SCAN at 500 eV (PAW, Γ point, dipole correction) then relaxed it for up to 12 steps, towards 0.12 eV/Å. Atoms tagged 0 stayed where the potentials put them, and those tagged 2 moved as one body. The undoped stacks' and crystalline oxides' values were calculated beforehand in the DFT code, with the same PAW files. A threshold shift is the vacuum step of a blank, which is the same stack with a layer of HfO₂, less this stack's. In trials with P alone, no chain of bonds joined the silica to the hafnia in 3 of 16 cells. The shift of such a cell is that of two separate faces with the oxide between them, and not of a bonded gate stack.", "check_against_measurements": "This method missed its check: for six elements, differences between mean shifts were 0.32 V off, where 0.25 was allowed and predicting no change gives 0.44. That supports a large change's direction, and not its size. The other quantities are unchecked. No measured shift was compared for B. No measured shift was compared for P.", "limits": "There is no silicon channel, gate metal or fixed charge, and the layer was put at the interface by hand. The potentials have no explicit long-range electrostatics. PET-MAD's energies favour large dipoles more than r²SCAN's do, so it probably exaggerates differences between layers. The slab's free faces can set its gap. The melt's height is fixed by an assumed volume for each oxide, which the added thickness mostly repeats.", "note": "This is one small glass. Its step scatters from glass to glass by 0.6 to 1.2 V, depending on the layer, so only the mean of many is a prediction. A state's shares are as the DFT code divides it among the atoms, and another division would give other shares.", "zero_of_the_shifts": "The blank only adds HfO₂ to HfO₂, which should shift nothing, yet its vacuum step lies 0.26 ± 0.05 V from that of the stack with no layer, for an unknown cause. So the zero of these shifts is unsure by about that much, and those from the blank were mostly more negative than the measured ones.", "threshold_shift_of_all_cells_V": {"mean": -0.31, "standard_error": 0.099, "cells": 124, "mean_from_the_stack_with_no_layer": -0.061}, "r2SCAN": {"vacuum_step_hafnia_less_silica_eV": -0.076, "slab_gap_eV": 4.036, "highest_filled_state_shares": {"O": 0.95, "Si": 0.0, "Hf": 0.05, "B": 0.0, "P": 0.0}, "lowest_empty_state_shares": {"O": 0.37, "Si": 0.0, "Hf": 0.62, "B": 0.01, "P": 0.0}, "threshold_shift_V": -1.153, "largest_force_left_eV_per_angstrom": 0.114, "dopants": {"B": {"effective_coordination_number": 3.06, "oxygen_bond_angstrom": 1.384, "share_of_its_oxygens_on_Si": 0.2, "share_of_its_oxygens_on_Hf": 0.53}, "P": {"effective_coordination_number": 3.9, "oxygen_bond_angstrom": 1.536, "share_of_its_oxygens_on_Si": 0.0, "share_of_its_oxygens_on_Hf": 0.88}}, "Si_O_Si_bridges": 47, "oxygens_on_one_Si": 2, "O_O_bonds": 0}, "structure_from_the_learned_potentials": {"cell_angstrom": [10.5, 10.5, 29.0], "elements": "O Si O O Si Si O O O O O Si O Si O Si O O Si O O O O Si Si O Si O Si O Si O O O Si Si O O Si O O O Si O Si O Si Si Si O O O Si Si O O O Si O O O O O O O Si O O O O O O O O O Hf Hf O O O O O O O O Hf O O O O O O O Hf O O O O O O Hf Hf O O O O Hf O Hf Hf O O O Hf Hf O O O O Hf O O O Hf O Hf O O O Hf Hf Hf O Hf O Hf O Hf Hf Hf Hf O O Hf O O B O O O O P O O B B O B B O B O P O O O", "tags": "1000001100100110001011011011110010101011100100010011000011100010000010102122111222221221122212122111122111111221111212211121222222222211112211111111111111111111111111", "positions_angstrom": [[8.386, 9.499, 9.623], [5.124, 1.172, 6.222], [5.323, 3.706, 8.56], [8.865, 1.651, 5.925], [7.66, 2.62, 6.444], [10.136, 1.412, 6.895], [7.782, 1.255, 12.32], [3.67, 0.549, 10.361], [8.237, 4.099, 6.192], [4.528, 6.225, 8.566], [0.109, 8.783, 12.23], [8.641, 9.618, 8.052], [7.549, 8.554, 5.201], [3.513, 1.0, 11.922], [6.621, 3.23, 18.178], [0.167, 6.698, 8.586], [8.772, 8.165, 7.35], [3.753, 8.69, 9.027], [2.884, 9.974, 9.432], [9.89, 0.076, 7.774], [9.874, 4.309, 10.095], [5.025, 1.063, 12.528], [0.75, 8.021, 7.79], [9.754, 7.596, 11.529], [1.73, 9.092, 12.121], [2.434, 0.303, 8.086], [7.268, 8.741, 10.527], [8.168, 7.903, 11.568], [2.326, 3.533, 10.895], [3.335, 4.42, 10.012], [5.025, 7.752, 8.611], [9.002, 6.321, 5.382], [6.238, 1.832, 10.288], [10.246, 2.674, 7.924], [9.186, 2.017, 12.214], [6.013, 2.256, 8.757], [10.284, 1.728, 13.401], [3.163, 4.462, 7.163], [10.387, 2.84, 9.543], [1.264, 4.364, 11.836], [6.378, 9.83, 11.28], [3.552, 1.296, 5.842], [1.809, 5.321, 6.861], [1.423, 2.388, 15.096], [9.44, 5.14, 6.41], [1.423, 5.681, 8.414], [2.34, 0.419, 6.476], [10.198, 4.721, 11.642], [8.935, 7.883, 5.742], [7.305, 10.165, 7.328], [1.851, 9.254, 10.487], [9.089, 3.722, 12.479], [4.047, 4.688, 8.555], [1.264, 8.144, 6.241], [5.156, 1.198, 7.86], [0.493, 4.634, 6.14], [6.257, 7.835, 9.666], [6.356, 0.901, 11.615], [9.69, 1.846, 10.673], [9.471, 5.82, 7.888], [0.996, 1.225, 6.071], [10.416, 8.448, 5.337], [9.898, 6.152, 12.251], [2.024, 6.709, 5.994], [6.22, 2.295, 5.732], [6.49, 9.203, 6.28], [7.465, 2.416, 8.048], [5.609, 8.139, 7.135], [10.269, 7.238, 10.03], [2.268, 9.375, 5.954], [1.467, 2.678, 9.816], [5.518, 10.246, 5.545], [4.451, 5.058, 23.749], [8.628, 1.981, 18.733], [6.935, 10.307, 21.982], [8.41, 3.308, 23.369], [9.496, 6.73, 19.708], [5.543, 8.423, 20.186], [2.28, 5.206, 16.644], [1.685, 3.304, 21.983], [4.453, 8.556, 23.746], [6.932, 3.308, 21.986], [9.657, 3.316, 21.781], [4.453, 1.557, 23.746], [5.017, 7.452, 17.468], [5.82, 5.058, 22.276], [4.41, 10.309, 21.789], [4.174, 4.05, 15.323], [1.536, 8.699, 16.708], [1.685, 6.804, 21.985], [2.011, 1.552, 23.796], [9.705, 1.559, 23.735], [8.008, 2.232, 16.518], [0.572, 5.055, 22.268], [0.417, 4.003, 17.778], [7.265, 8.558, 23.797], [2.01, 5.052, 23.798], [0.247, 1.496, 20.095], [3.383, 5.049, 20.143], [5.942, 5.149, 20.117], [2.841, 3.092, 16.353], [0.575, 8.553, 22.266], [4.406, 6.81, 21.791], [4.88, 5.101, 18.004], [8.242, 5.238, 14.307], [7.781, 2.903, 14.291], [4.492, 5.818, 16.104], [3.014, 3.257, 18.398], [2.012, 5.218, 18.725], [0.575, 1.554, 22.265], [7.266, 1.556, 23.796], [6.237, 1.334, 15.167], [7.706, 10.044, 19.511], [9.569, 10.304, 19.591], [4.708, 3.506, 19.554], [2.011, 8.555, 23.797], [0.259, 6.828, 17.948], [6.934, 6.807, 21.987], [1.688, 10.305, 21.98], [0.25, 5.493, 16.005], [8.6, 4.762, 19.426], [3.928, 9.916, 18.513], [9.704, 5.06, 23.742], [9.988, 3.299, 19.476], [9.705, 8.556, 23.737], [8.411, 6.806, 23.37], [4.405, 3.313, 21.791], [9.658, 6.808, 21.781], [7.263, 5.057, 23.799], [3.156, 3.303, 23.375], [8.411, 10.306, 23.367], [5.822, 1.557, 22.275], [9.661, 10.308, 21.781], [3.157, 10.303, 23.372], [10.435, 8.53, 20.147], [7.081, 5.332, 18.202], [5.462, 1.664, 20.128], [4.559, 6.75, 19.584], [3.157, 6.803, 23.375], [5.823, 8.558, 22.274], [5.702, 10.298, 19.423], [7.804, 7.071, 18.818], [0.501, 5.149, 20.126], [3.548, 8.705, 17.105], [9.995, 7.505, 15.837], [9.852, 9.297, 17.713], [2.342, 7.118, 14.189], [1.326, 6.257, 14.466], [2.806, 7.12, 18.682], [3.43, 7.235, 15.085], [3.019, 2.538, 11.95], [5.315, 0.649, 16.257], [4.144, 1.595, 16.524], [6.183, 0.454, 17.494], [0.299, 2.569, 14.403], [7.666, 2.396, 17.848], [2.446, 10.488, 12.644], [7.808, 5.432, 15.588], [7.337, 2.179, 15.35], [10.069, 3.76, 14.697], [8.721, 3.94, 14.069], [4.709, 9.846, 15.755], [0.136, 8.195, 17.039], [8.665, 5.223, 16.642], [6.54, 5.729, 15.977], [2.395, 7.896, 13.011]]}, "structure_after_r2SCAN": {"cell_angstrom": [10.5, 10.5, 29.0], "elements": "O Si O O Si Si O O O O O Si O Si O Si O O Si O O O O Si Si O Si O Si O Si O O O Si Si O O Si O O O Si O Si O Si Si Si O O O Si Si O O O Si O O O O O O O Si O O O O O O O O O Hf Hf O O O O O O O O Hf O O O O O O O Hf O O O O O O Hf Hf O O O O Hf O Hf Hf O O O Hf Hf O O O O Hf O O O Hf O Hf O O O Hf Hf Hf O Hf O Hf O Hf Hf Hf Hf O O Hf O O B O O O O P O O B B O B B O B O P O O O", "tags": "1000001100100110001011011011110010101011100100010011000011100010000010102122111222221221122212122111122111111221111212211121222222222211112211111111111111111111111111", "positions_angstrom": [[8.372, 9.505, 9.62], [5.124, 1.172, 6.222], [5.323, 3.706, 8.56], [8.865, 1.651, 5.925], [7.66, 2.62, 6.444], [10.136, 1.412, 6.895], [7.761, 1.231, 12.265], [3.671, 0.542, 10.348], [8.237, 4.099, 6.192], [4.528, 6.225, 8.566], [0.046, 8.852, 12.172], [8.641, 9.618, 8.052], [7.549, 8.554, 5.201], [3.49, 1.001, 11.902], [6.565, 3.461, 17.905], [0.167, 6.698, 8.586], [8.772, 8.165, 7.35], [3.753, 8.69, 9.027], [2.882, 9.98, 9.415], [9.89, 0.076, 7.774], [9.933, 4.351, 10.012], [4.994, 1.029, 12.515], [0.75, 8.021, 7.79], [9.728, 7.622, 11.507], [1.66, 9.148, 12.016], [2.434, 0.303, 8.086], [7.253, 8.738, 10.519], [8.136, 7.884, 11.555], [2.322, 3.526, 10.884], [3.318, 4.42, 9.995], [5.025, 7.752, 8.611], [9.002, 6.321, 5.382], [6.204, 1.829, 10.284], [10.246, 2.674, 7.924], [9.115, 2.071, 12.14], [6.013, 2.256, 8.757], [10.219, 1.825, 13.316], [3.163, 4.462, 7.163], [10.398, 2.851, 9.527], [1.253, 4.352, 11.813], [6.338, 9.818, 11.248], [3.552, 1.296, 5.842], [1.809, 5.321, 6.861], [1.362, 2.588, 14.93], [9.44, 5.14, 6.41], [1.423, 5.681, 8.414], [2.34, 0.419, 6.476], [10.208, 4.753, 11.565], [8.935, 7.883, 5.742], [7.305, 10.165, 7.328], [1.764, 9.323, 10.392], [9.023, 3.786, 12.307], [4.047, 4.688, 8.555], [1.264, 8.144, 6.241], [5.156, 1.198, 7.86], [0.493, 4.634, 6.14], [6.261, 7.823, 9.649], [6.319, 0.883, 11.602], [9.632, 1.876, 10.605], [9.471, 5.82, 7.888], [0.996, 1.225, 6.071], [10.416, 8.448, 5.337], [9.932, 6.175, 12.192], [2.024, 6.709, 5.994], [6.22, 2.295, 5.732], [6.49, 9.203, 6.28], [7.465, 2.416, 8.048], [5.609, 8.139, 7.135], [10.237, 7.275, 10.0], [2.268, 9.375, 5.954], [1.47, 2.646, 9.818], [5.518, 10.246, 5.545], [4.44, 5.292, 23.453], [8.566, 2.229, 18.497], [6.924, 10.541, 21.686], [8.399, 3.541, 23.073], [9.476, 6.968, 19.421], [5.533, 8.634, 19.896], [2.266, 5.38, 16.398], [1.675, 3.538, 21.687], [4.442, 8.79, 23.45], [6.922, 3.542, 21.69], [9.647, 3.55, 21.485], [4.443, 1.791, 23.45], [4.964, 7.67, 17.213], [5.81, 5.292, 21.98], [4.4, 10.543, 21.493], [4.172, 4.239, 15.081], [1.461, 8.919, 16.4], [1.675, 7.038, 21.689], [2.0, 1.786, 23.5], [9.694, 1.793, 23.439], [7.933, 2.391, 16.283], [0.561, 5.288, 21.972], [0.374, 4.228, 17.515], [7.254, 8.792, 23.501], [1.999, 5.286, 23.502], [0.228, 1.726, 19.794], [3.363, 5.269, 19.875], [5.926, 5.397, 19.827], [2.838, 3.287, 16.109], [0.564, 8.787, 21.97], [4.396, 7.043, 21.495], [4.843, 5.316, 17.738], [8.13, 5.365, 14.033], [7.693, 3.036, 14.062], [4.467, 6.013, 15.862], [3.014, 3.453, 18.135], [2.002, 5.423, 18.466], [0.565, 1.787, 21.969], [7.255, 1.79, 23.5], [6.196, 1.449, 14.91], [7.674, 10.278, 19.219], [9.532, 10.537, 19.3], [4.701, 3.723, 19.284], [2.0, 8.789, 23.501], [0.208, 7.046, 17.646], [6.924, 7.041, 21.691], [1.677, 10.539, 21.684], [0.2, 5.656, 15.809], [8.566, 5.005, 19.147], [3.86, 10.124, 18.251], [9.693, 5.294, 23.446], [9.938, 3.523, 19.228], [9.695, 8.79, 23.441], [8.4, 7.039, 23.074], [4.395, 3.546, 21.495], [9.647, 7.042, 21.485], [7.253, 5.291, 23.503], [3.145, 3.537, 23.079], [8.401, 10.54, 23.071], [5.812, 1.79, 21.979], [9.65, 10.542, 21.485], [3.147, 10.537, 23.076], [10.411, 8.764, 19.836], [7.055, 5.579, 17.941], [5.458, 1.891, 19.841], [4.52, 6.978, 19.321], [3.147, 7.037, 23.079], [5.813, 8.792, 21.978], [5.655, 10.509, 19.164], [7.8, 7.313, 18.502], [0.478, 5.38, 19.839], [3.468, 8.894, 16.871], [9.938, 7.69, 15.532], [9.776, 9.507, 17.397], [2.301, 7.201, 13.98], [1.288, 6.35, 14.248], [2.758, 7.334, 18.396], [3.364, 7.408, 14.863], [3.043, 2.551, 11.928], [5.252, 0.787, 15.988], [4.069, 1.731, 16.193], [6.104, 0.646, 17.238], [0.222, 2.728, 14.266], [7.604, 2.615, 17.603], [2.37, 10.526, 12.584], [7.745, 5.625, 15.315], [7.266, 2.308, 15.123], [9.976, 3.913, 14.508], [8.632, 4.07, 13.866], [4.673, 9.976, 15.489], [0.063, 8.409, 16.724], [8.613, 5.405, 16.36], [6.502, 5.99, 15.706], [2.371, 7.905, 12.756]]}, "run_times": ["melt and quench of 2 cells with the learned potential PET-MAD, 64 runs (166 atoms): 1,981 to 5,864 s each on 4 vCPUs (AMD EPYC, Intel Xeon).", "r²SCAN relaxation, 127 runs (166 atoms): 99 to 917 s each on 16 vCPUs (AMD EPYC, Intel Xeon).", "HSE06 single point, 4 runs (166 atoms): 399 to 1,049 s each on 16 vCPUs (AMD EPYC, Intel Xeon)."]}